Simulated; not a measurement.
{"formula": "Y8RuAu2", "space_group": "C2/m", "property": "orbital make-up of the electronic states", "method": {"name": "r²SCAN, with Löwdin's projections of the states", "program": "our DFT code", "known_error": "In our tests on 61 crystals, our DFT code and VASP agreed within 0.05 eV on a centre and 1 point on a share nine times in ten, but another choice of orbitals often changes a share by 10 to 60% of itself, and typically moves a centre by 0.1 eV, or by 0.3 for an early metal's d and 0.7 for a metal's p."}, "notes": ["Our DFT code projects the states on free atoms' orbitals, made orthogonal by Löwdin's method, and our own script averages over energy, so counts and shares are approximate.", "A shell's centre is the mean energy of the middle 80% of its filled states, over all its element's atoms, and its marks are the means around their 10% and 90% points. Its count includes its share of the bonds, so a formally empty shell has one too.", "Energies are from the Fermi level, and states are counted down to −12 eV, or −17 for Y 4d. A shell may have gaps between its marks, so its centre is a mean and needn't be a level. Weight in a distant band can pull a mark far out, and the centre too.", "Densities of states are of both spins, and are converged to about 5%, except beside narrow peaks and in dips. Those at the Fermi level are averaged over about 0.1 eV, so beside a steep edge they take in its tail.", "The rest of the states lies in shells that aren't named, such as most elements' outer s, or in no orbital, as between the atoms. Most metals' empty p shells aren't projected on, so their neighbours' counts and shares take in part of that weight.", "The d shell of Y is wide enough to take in part of the neighbours' states, so its weight in the filled states and at the Fermi level can be too high.", "These states are calculated without spin–orbit coupling, which would split Au 5d."], "caution": "The crystal's structure or ground state is in some doubt; see the notes after the results.", "values": {"filled_shells": {"Y 4d": {"electrons_per_atom": 2.1, "centre_eV": -1.4, "lower_mark_eV": -4.1, "upper_mark_eV": -0.3}, "Ru 4d": {"electrons_per_atom": 7.5, "centre_eV": -1.91, "lower_mark_eV": -2.4, "upper_mark_eV": -1.2}, "Au 5d": {"electrons_per_atom": 9.5, "centre_eV": -5.0, "lower_mark_eV": -5.1, "upper_mark_eV": -4.8}}, "states_at_the_fermi_level_per_eV_per_atom": 0.64, "mean_states_per_eV_per_atom_in_ranges_from_the_fermi_level": {"−1.5 to 0 eV": 0.81, "−0.3 to 0 eV": 0.83, "0 to 0.3 eV": 0.62, "0 to 1.5 eV": 1.04}, "shares_at_the_fermi_level_percent": {"Y 4d": 74, "Ru 4d": 3, "Au 5d": 2, "the rest": 21}, "states_at_the_fermi_level_per_eV_per_atom_of_its_element": {"Y 4d": 0.65, "Ru 4d": 0.21, "Au 5d": 0.065}}, "structure": {"cell": {"a": 17.429, "b": 5.161, "c": 6.818, "beta": 107.22}, "sites": [["Y", "4i", 0.0902, 0, 0.4341], ["Y", "4i", 0.1616, 0, 0.9656], ["Y", "4i", 0.3004, 0, 0.6909], ["Y", "4i", 0.4697, 0, 0.2054], ["Ru", "2a", 0, 0, 0], ["Au", "4i", 0.3139, 0, 0.2842]], "relaxed_in": "r²SCAN", "starting_structure": "a calculated one from the Alexandria database"}, "ground_state": {"method": "r²SCAN", "program": "our DFT code", "energy_above_hull_meV_per_atom": 43, "magnetic_order": "ferromagnetic", "kind_of_order_is_decided_in_this_method": false}, "notes_on_the_results": {"notes": ["Within 1.5 eV of the Fermi level the density of states, per eV and atom and averaged over about 0.1 eV, is highest (1.71) at +1.35 eV. Within 1.5 eV of the Fermi level it is lowest (0.51) at −1.20 eV.", "The remaining notes are on the crystal's structure and ground state.", "The magnetic order is undecided, since a rougher run with opposed spins, which are slight within the atomic spheres, ended near or below parallel spins and wasn't followed up. DFT often gives a metal weak moments that the real one lacks, so this one's may not be real."]}, "run_times": {"this_property": ["Our DFT code, r²SCAN single point with density of states (11 atoms, 294 k-points, 1,690-point k-mesh for the density of states, spin-polarised): 2.7 min on 16 vCPUs (AMD EPYC)."]}}